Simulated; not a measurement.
{"formula": "AuGaTe2", "space_group": "Ibam", "property": "one free layer's structure and bands, and the energy to peel it off the crystal", "method": {"name": "r²SCAN+rVV10, with HSE06 for the gap that is marked so", "program": "dft", "known_error": "In our tests its exfoliation energies lay within the wide scatter of measurements for three crystals and 35% under the one measurement for a fourth, the gaps of 11 monolayers were on average a fifth narrower than tunnelling spectra give on a substrate (which itself narrows them), and the ionisation energies of three dichalcogenides were within 0.15 eV of the usual values on a substrate, so that with the narrow gaps their affinities came out 0.4 to 0.6 eV too large, while wide-gap BN's ionisation energy was 1.5 eV too small. Those tests were all without HSE06."}, "notes": ["Energies are for each Å² that the layer has in the crystal.", "The layer's other figures leave out spin–orbit coupling.", "The layer was relaxed with about 14 Å of vacuum between its images, keeping its symmetry, and wasn't tested for distortions or unstable vibrations. Its cell is converged to about 0.3% by its stress, with any steps made between relaxations in fixed cells.", "The space group and the ground state are the bulk crystal's, as are the sizes of the errors in the later notes, though their warnings about the method hold for the layer too."], "caution": "Some of these results are doubtful; see the notes after them.", "structure": {"free_layer": {"layer_group_in_its_standard_setting": "pmaa", "cell": {"a": 6.531, "b": 7.029, "gamma": 90.0}, "columns": ["element", "x", "y", "height_Å"], "atoms": [["Au", 0.0, 0.0, 0.0], ["Au", 0.5, 0.0, 0.0], ["Ga", 0.25, 0.5, 0.0], ["Ga", 0.75, 0.5, 0.0], ["Te", 0.0, 0.7024, -1.517], ["Te", 0.5, 0.2976, -1.517], ["Te", 0.0, 0.2976, 1.517], ["Te", 0.5, 0.7024, 1.517]], "relaxed_in": "r²SCAN+rVV10"}, "bulk_crystal": {"cell": {"a": 7.193, "b": 9.606, "c": 6.633}, "sites": [["Au", "4c", 0, 0, 0], ["Ga", "4b", 0.5, 0, 0.25], ["Te", "8j", 0.2017, 0.347, 0]], "relaxed_in": "r²SCAN+rVV10", "starting_structure": "a guess, made by putting other elements into another crystal's structure, and relaxing or resizing it with learned potentials"}}, "values": {"exfoliation_energy_meV_per_Å2": 23.0, "exfoliation_energy_meV_per_atom": 137, "layer_band_gap_eV": 1.31, "layer_gap_is_direct": true, "layer_valence_top_at": "Γ", "layer_conduction_bottom_at": "Γ", "layer_band_gap_hse06_eV": 1.84, "layer_band_gap_with_spin_orbit_eV": 1.2, "layer_ionisation_energy_eV": 5.43, "layer_electron_affinity_eV": 4.12, "layer_magnetic_order": "none", "layer_thickness_between_outermost_nuclei_Å": 3.03, "layer_strain_when_freed_percent": {"least": -2.3, "greatest": -1.5}, "layer_spacing_in_the_crystal_Å": 4.8, "shortest_contact_between_layers_Å": 3.63}, "ground_state": {"method": "r²SCAN+rVV10", "program": "dft", "energy_above_hull_meV_per_atom": 3, "magnetic_order": "none"}, "notes_on_the_results": {"notes": ["Where the edges lie is less sure than the gap, since other valleys may come close.", "In HSE06, by the DFT code, at the same positions and without spin–orbit coupling, the layer's gap is 1.84 eV, direct or nearly so. The crystal's gap in HSE06 is 0.34 eV.", "In the DFT code's r²SCAN+rVV10, the layer's gap is 1.20 eV with spin–orbit coupling and 1.31 eV without.", "The shortest contact between the crystal's layers is Au–Te, which may be partly a chemical bond, unlike those in the van der Waals crystals of our tests.", "The remaining notes are on the crystal's structure and ground state.", "The ground state's bands, in r²SCAN+rVV10, touch or overlap only slightly, and that functional can close a real gap."]}, "run_times": {"this_property": ["r²SCAN+rVV10 single point, 6 runs (8 atoms, 1,008 k-points): 29 to 38 s each on 16 vCPUs (AMD EPYC), summing to 3.4 min.", "r²SCAN+rVV10 single point, 3 runs (8 atoms, cell with vacuum): from 14 s (16 k-points) to 39 s (72 k-points) on 4 vCPUs (AMD EPYC), summing to 67 s.", "r²SCAN+rVV10 relaxation in a fixed cell, 5 runs (8 atoms, 72 k-points, cell with vacuum): from 15 s (4 steps) to 19 s (5 steps) on 16 vCPUs (AMD EPYC), summing to 82 s.", "r²SCAN+rVV10 single point with band energies, 2 runs (8 atoms, 16 k-points, bands at 36 k-points, cell with vacuum): 14 s each on 16 vCPUs (AMD EPYC).", "r²SCAN+rVV10 single point with band energies, 2 runs (8 atoms, 16 k-points, cell with vacuum): 20 s (bands at 5 k-points) and 21 s (bands at 10 k-points) on 4 vCPUs (AMD EPYC).", "HSE06 single point with band energies (8 atoms, 18 k-points, bands at 2 k-points): 23 s on 32 vCPUs (AMD EPYC).", "HSE06 single point with band energies, 3 runs (8 atoms, 4×4×4 k-mesh): from 20 s (bands at 2 k-points) to 26 s (bands at 4 k-points) on 16 vCPUs (AMD EPYC), summing to 69 s.", "r²SCAN+rVV10+SOC single point with band energies, 2 runs (8 atoms, 8 k-points, cell with vacuum): 16 s (bands at 13 k-points) and 16 s (with a search for the band edges over many further k-points) on 16 vCPUs (AMD EPYC).", "Together these used 2.2 vCPU-hours."]}}